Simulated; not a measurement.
{"formula": "As2Te2S", "space_group": "P-1", "property": "electronic permittivity and Born charges", "method": {"name": "HSE06 perturbation theory, with the ions held, on the structure from r²SCAN+rVV10", "program": "dft", "known_error": "In our tests of HSE06 on 19 crystals without moments, the electronic permittivity was typically 2% from the measured one, and at worst 35% too low."}, "notes": ["The structure's stability wasn't tested in HSE06.", "The values leave out spin–orbit coupling."], "caution": "Some of these results are doubtful; see the notes after them.", "values": {"electronic_permittivity": null, "refractive_index": null, "principal_refractive_indices": null, "birefringence": null, "reflectance_below_the_gap": null, "electronic_polarisability_Å3_per_formula_unit": null, "electronic_permittivity_tensor": null, "born_charges_e": null}, "structure": {"cell": {"a": 6.094, "b": 6.685, "c": 7.64, "alpha": 80.08, "beta": 79.14, "gamma": 77.26}, "sites": [["As", "2i", 0.0673, 0.2429, 0.2349], ["As", "2i", 0.3547, 0.7342, 0.1245], ["Te", "2i", 0.2194, 0.2193, 0.8892], ["Te", "2i", 0.399, 0.3708, 0.3314], ["S", "2i", 0.2, 0.9068, 0.361]], "relaxed_in": "r²SCAN+rVV10", "starting_structure": "a calculated one from the Alexandria database"}, "ground_state": {"method": "r²SCAN+rVV10", "program": "dft", "energy_above_hull_meV_per_atom": 59, "magnetic_order": "none"}, "notes_on_the_results": {"notes": ["The numbers that follow are only as calculated, and are too unsure to count as results. The response to a field didn't converge with the k-points of our usual mesh, and no finer one was run.", "Electronic permittivity ε∞, with the ions held: principal values of 7.90, 9.39 and 11.01, with a mean of 9.43. Well below the gap and above the vibrations, the mean gives a refractive index of 3.072, and the birefringence is 0.509.", "Born charges in e, as means over directions: As1 +1.64 (principal values +0.97, +1.44 and +2.53), As2 +2.03 (principal values +0.89, +2.25 and +2.94), Te1 −1.18 (principal values −1.79, −1.35 and −0.41), Te2 −0.74 (principal values −1.48, −0.46 and −0.29), S −1.75 (principal values −2.86, −1.65 and −0.73).", "Where the gap without exact exchange is narrow or closed, as it is here, HSE06's electronic permittivity can be far off.", "The remaining notes are on the crystal's structure and ground state.", "The crystal's relaxation moved far from the starting structure.", "Another structure of this formula, one built by analogy with a form of Bi₂Te₂S, in space group R-3m, whose strongest bonds, judged by their lengths, form layers, lies 28 meV per atom below the crystal.", "In r²SCAN+rVV10, a gap as narrow as this crystal's is often half the real one, or less."]}, "run_times": {"this_property": ["HSE06 single point (10 atoms, 32 k-points): 27 s on 16 vCPUs (Intel Xeon).", "HSE06 DFPT permittivity and Born charges with their ground state (10 atoms, 32 k-points): 18 min on 32 vCPUs (Intel Xeon).", "Together these used 9.9 vCPU-hours."]}}